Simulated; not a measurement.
{"formula": "K4MgW3O12", "space_group": "P-1", "property": "surface energy and band edges", "of": {"face": "(0 1 0)", "termination": "O, with K at 0.12 Å beneath it as cut"}, "method": {"name": "r²SCAN on a slab, with HSE06 for the band edges that are marked so", "program": "dft", "known_error": "In our tests on ten faces, ionisation energies were on average 0.4 eV off in HSE06 and 0.8 in r²SCAN, and up to 1.1 and 1.7 too low (MgO), and seven faces' affinities 0.3 and 0.4 eV off on average, and up to 0.9 and 1.2; the surface energy is untested."}, "notes": ["The band edges are the crystal's own, and leave out the face's states in the gap.", "The cut breaks 16.1 K–O (2.61 to 3.26 Å) bonds per nm², for the two new faces together.", "The slab is bare and stoichiometric. A learned potential (PET-OMat) chose its cut and starting positions, from which r²SCAN relaxed it, with its middle held. A reconstruction may have been missed.", "The values leave out spin–orbit coupling.", "The remaining notes are on the crystal's structure and ground state.", "In a wide-gap oxide of Ti, V, Nb, Ta, Mo or W, the gap in r²SCAN is typically 0 to 15% below the measured edge of absorption, by our tests."], "structure": {"cell": {"a": 7.791, "b": 9.92, "c": 9.964, "alpha": 93.2, "beta": 106.26, "gamma": 105.86}, "sites": [["K", "1a", 0, 0, 0], ["K", "1d", 0.5, 0, 0], ["K", "2i", 0.1422, 0.5635, 0.8843], ["K", "2i", 0.2451, 0.5269, 0.4717], ["K", "2i", 0.2817, 0.2401, 0.7774], ["Mg", "2i", 0.3395, 0.1222, 0.4512], ["W", "2i", 0.1162, 0.8516, 0.6088], ["W", "2i", 0.2616, 0.8151, 0.2554], ["W", "2i", 0.3809, 0.3585, 0.1906], ["O", "2i", 0.0543, 0.6973, 0.272], ["O", "2i", 0.1123, 0.1472, 0.4956], ["O", "2i", 0.1045, 0.6739, 0.6296], ["O", "2i", 0.1764, 0.9494, 0.7778], ["O", "2i", 0.2041, 0.4422, 0.1411], ["O", "2i", 0.2571, 0.9954, 0.268], ["O", "2i", 0.2672, 0.7825, 0.0814], ["O", "2i", 0.2965, 0.9237, 0.5294], ["O", "2i", 0.3404, 0.2171, 0.0563], ["O", "2i", 0.387, 0.3017, 0.3603], ["O", "2i", 0.4001, 0.5137, 0.7854], ["O", "2i", 0.4659, 0.7807, 0.3676]], "relaxed_in": "r²SCAN", "starting_structure": "a measured one from the Crystallography Open Database", "slab": {"atoms": 120, "thickness_A": 28.3, "surface_cell": {"a": 7.79, "b": 9.96, "gamma": 73.7}}}, "values": {"surface_energy_J_per_m2": 0.25, "ionisation_energy_eV": 6.19, "electron_affinity_eV": 0.8, "ionisation_energy_hse06_eV": 6.97, "electron_affinity_hse06_eV": 0.56, "gap_at_face_eV": 5.13, "filled_surface_states_above_valence_top_eV": 0.26, "tensile_surface_stress_averaged_over_directions_N_per_m": 0.1, "outer_atoms_move_out_from_slab_middle_A": {"O": 0.02}}, "ground_state": {"method": "r²SCAN", "program": "dft", "energy_above_hull_meV_per_atom": 4, "magnetic_order": "none"}, "run_times": {"this_property": ["The learned potential PET-OMat, first guess at the structure, which DFT may not use (40 atoms): 17 s on 4 vCPUs (AMD EPYC).", "The learned potential PET-OMat, screening and relaxations of candidate slabs, 5 runs: from 3.1 min (at most 128 atoms, 1 face) to 14 min (at most 128 atoms, 12 faces) on 16 vCPUs (AMD EPYC), summing to 32 min.", "r²SCAN relaxation in a fixed cell, 4 runs (6 k-points, cell with vacuum): from 1.7 min (80 atoms, 6 steps) to 3.0 min (120 atoms, 6 steps) on 16 vCPUs (Intel Xeon), summing to 9.0 min.", "r²SCAN single point, 19 runs: from 14 s (40 atoms, 3×3×3 k-mesh) to 19 min (120 atoms, 36 k-points, cell with vacuum) on 16 vCPUs (Intel Xeon), summing to 89 min.", "r²SCAN single point with band energies, 4 runs: from 14 s (40 atoms, 12 k-points, bands at 1 k-point) to 3.9 min (120 atoms, 9 k-points, bands at 17 k-points, cell with vacuum) on 16 vCPUs, summing to 5.9 min.", "HSE06 single point with band energies (40 atoms, 12 k-points, bands at 3 k-points): 55 s on 32 vCPUs (Intel Xeon).", "HSE06 single point, 2 runs (80 atoms, 4 k-points, cell with vacuum): 4.1 to 6.2 min each on 16 vCPUs (Intel Xeon).", "Together these used 40 vCPU-hours.", "These runs were for 5 cuts of its faces together."]}}